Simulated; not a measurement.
{"formula": "Sr4ZnGa", "space_group": "P4/mmm", "property": "orbital make-up of the electronic states", "method": {"name": "r²SCAN+rVV10, with Löwdin's projections of the states", "program": "our DFT code", "known_error": "In our tests on 61 crystals, our DFT code and VASP agreed within 0.05 eV on a centre and 1 point on a share nine times in ten, but another choice of orbitals often changes a share by 10 to 60% of itself, and typically moves a centre by 0.1 eV, or by 0.3 for an early metal's d and 0.7 for a metal's p."}, "notes": ["Our DFT code projects the states on free atoms' orbitals, made orthogonal by Löwdin's method, and our own script averages over energy, so counts and shares are approximate.", "A shell's centre is the mean energy of the middle 80% of its filled states, over all its element's atoms, and its marks are the means around their 10% and 90% points. Its count includes its share of the bonds, so a formally empty shell has one too.", "In our tests against measurement (in arXiv:1505.05245 and arXiv:2007.11150), r²SCAN put the d states of Zn and Cd 1.6 to 3.2 eV too high.", "Energies are from the Fermi level, and states are counted down to −17 eV. A shell may have gaps between its marks, so its centre is a mean and needn't be a level. Weight in a distant band can pull a mark far out, and the centre too.", "Densities of states are of both spins, and are converged to about 5%, except beside narrow peaks and in dips. Those at the Fermi level are averaged over about 0.1 eV, so beside a steep edge they take in its tail.", "The rest of the states lies in shells that aren't named, such as most elements' outer s, or in no orbital, as between the atoms. Most metals' empty p shells aren't projected on, so their neighbours' counts and shares take in part of that weight.", "The empty d shell of Sr is projected on for the shares, and not for the counts.", "The d shell of Sr is wide enough to take in part of the neighbours' states, so its weight at the Fermi level can be too high."], "caution": "The crystal's structure or ground state is in some doubt; see the notes after the results.", "structure": {"cell": {"a": 3.915, "c": 14.361}, "sites": [["Sr", "2g", 0, 0, 0.3709], ["Sr", "2h", 0.5, 0.5, 0.1301], ["Zn", "1a", 0, 0, 0], ["Ga", "1d", 0.5, 0.5, 0.5]], "relaxed_in": "r²SCAN+rVV10", "starting_structure": "a calculated one from the Alexandria database"}, "values": {"filled_shells": {"Zn 3d": {"electrons_per_atom": 10.0, "centre_eV": -7.1, "lower_mark_eV": -7.2, "upper_mark_eV": -7.1}, "Ga 4s": {"electrons_per_atom": 1.7, "centre_eV": -5.69, "lower_mark_eV": -6.5, "upper_mark_eV": -3.1}, "Ga 4p": {"electrons_per_atom": 3.0, "centre_eV": -1.09, "lower_mark_eV": -2.4, "upper_mark_eV": -0.3}}, "states_at_the_fermi_level_per_eV_per_atom": 0.61, "mean_states_per_eV_per_atom_in_ranges_from_the_fermi_level": {"−1.5 to 0 eV": 0.72, "−0.3 to 0 eV": 0.7, "0 to 0.3 eV": 0.63, "0 to 1.5 eV": 0.81}, "shares_at_the_fermi_level_percent": {"Sr 4d": 61, "Ga 4p": 17, "Ga 4s": 1, "the rest": 21}, "states_at_the_fermi_level_per_eV_per_atom_of_its_element": {"Sr 4d": 0.55, "Zn 3d": 0.005, "Ga 4s": 0.039, "Ga 4p": 0.64}}, "ground_state": {"method": "r²SCAN+rVV10", "program": "our DFT code", "energy_above_hull_meV_per_atom": 18, "magnetic_order": "ferromagnetic"}, "notes_on_the_results": {"notes": ["Within 1.5 eV of the Fermi level the density of states, per eV and atom and averaged over about 0.1 eV, is highest (1.15) at +1.20 eV. Within 1.5 eV of the Fermi level it is lowest (0.45) at −1.20 eV.", "The remaining notes are on the crystal's structure and ground state.", "DFT often gives a metal weak moments that the real one lacks, so this one's may not be real."]}, "run_times": {"this_property": ["Our DFT code, r²SCAN+rVV10 single point with density of states, 6 runs (6 atoms, 1,445-point k-mesh for the density of states, spin-polarised): from 35 s (243 k-points) to 63 s (784 k-points) on 16 vCPUs (AMD EPYC), summing to 5.0 min.", "Of these, the runs added for the analysis of the shells (methods run: r²SCAN+rVV10) used 42 vCPU-minutes.", "Of these, the runs added for the analysis of the Fermi level (methods run: r²SCAN+rVV10) used 39 vCPU-minutes.", "A calculation may also rest on runs that weren't added for it."]}}